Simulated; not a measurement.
{"formula": "Ba2InMoO6", "space_group": "I4/mmm", "property": "surface energy and band edges", "of": {"face": "(1 0 0)", "termination": "2 O, with Ba2InMoO2 at 1.43 Å beneath it as cut"}, "method": {"name": "r²SCAN+U (U = 2.7 eV on Mo) on a slab", "program": "dft"}, "notes": ["Those differ slightly, which adds to the error of any difference between the runs, and can by itself fail a check.", "The cut parts a slightly buckled plane of atoms, and a face that ends in the whole plane can have very different values.", "The cut breaks 25.0 Ba–O (2.92 to 2.95 Å) and 8.3 In–O (2.15 Å) bonds per nm², for the two new faces together.", "In the slab, the orbitals that have a U started from the crystal's own filling. The free atoms were slightly shaken. The outer ions' other fillings weren't searched, and one may lie lower.", "The slab is bare and stoichiometric. A learned potential (PET-OMat) chose its cut and starting positions, from which r²SCAN+U relaxed it.", "The remaining notes are on the crystal's structure and ground state.", "The gap in r²SCAN+U may be too narrow, but a U on Mo or W can also open a gap in a crystal that is really a metal.", "r²SCAN+U can choose the wrong magnetic order, or give one to a crystal that really has none.", "A U can give moments to a compound with one d electron that really has none, as it does the metal SrVO₃, and VO₂, whose ions really pair."], "caution": "Some of these results are doubtful; see the notes after them.", "structure": {"cell": {"a": 5.887, "c": 8.165}, "sites": [["Ba", "4d", 0, 0.5, 0.25], ["In", "2a", 0, 0, 0], ["Mo", "2b", 0, 0, 0.5], ["O", "4e", 0, 0, 0.2667], ["O", "8h", 0.2579, 0.2579, 0]], "relaxed_in": "r²SCAN+U (U = 2.7 eV on Mo)", "starting_structure": "a calculated one from the Alexandria database", "slab": {"atoms": 80, "thickness_A": 11.8, "surface_cell": {"a": 8.16, "b": 11.77, "gamma": 90.0}}}, "values": {"surface_energy_J_per_m2": null, "ionisation_energy_eV": null, "electron_affinity_eV": null}, "ground_state": {"method": "r²SCAN+U", "program": "dft", "energy_above_hull_meV_per_atom": 0, "magnetic_order": "antiferromagnetic"}, "notes_on_the_results": {"notes": ["The slab, or the cell that it's set against, may not have kept the crystal's state of spins and orbitals. So its figures are unreliable, and none is given as a value."], "on_the_method": {"known_error": "None applies, since it gives no value."}}, "run_times": {"this_property": ["The learned potential PET-OMat, first guess at the structure, which DFT may not use (20 atoms): 10 s on 4 vCPUs (AMD EPYC).", "The learned potential PET-OMat, screening and relaxations of candidate slabs, 4 runs: from 81 s (at most 96 atoms, 1 face) to 7.5 min (at most 200 atoms, 5 faces) on 16 vCPUs (AMD EPYC), summing to 15 min.", "r²SCAN+U relaxation in a fixed cell, 9 runs (spin-polarised): from 47 s (20 atoms, 48 k-points, 6 steps) to 9.1 min (100 atoms, 6 k-points, cell with vacuum, 9 steps) on 16 vCPUs (Intel Xeon), summing to 26 min.", "r²SCAN+U single point, 3 runs (20 atoms, spin-polarised): from 26 s (54 k-points) to 68 s (48 k-points) on 4 vCPUs (Intel Xeon), summing to 2.0 min.", "r²SCAN+U single point, 5 runs (cell with vacuum): from 34 s (40 atoms, 12 k-points) to 3.5 min (100 atoms, 8 k-points, spin-polarised) on 16 vCPUs (Intel Xeon), summing to 8.1 min.", "r²SCAN+U single point with band energies (100 atoms, 8 k-points, bands at 22 k-points, spin-polarised, cell with vacuum): 9.3 min on 16 vCPUs (Intel Xeon).", "r²SCAN+U single point with band energies (20 atoms, 32 k-points, bands at 1 k-point, spin-polarised): 17 s on 4 vCPUs (Intel Xeon).", "HSE06 single point (20 atoms, 32 k-points, spin-polarised): 31 s on 16 vCPUs (AMD EPYC).", "PBEsol+U single point, 2 runs (20 atoms, 8 k-points, spin-polarised): 10 to 11 s each on 4 vCPUs (AMD EPYC).", "PBEsol+U search for the lowest filling of the orbitals (20 atoms, 8 k-points, spin-polarised, light settings): 39 s on 4 vCPUs (AMD EPYC).", "HSE06 single point (20 atoms, 32 k-points, spin-polarised): 1.8 min on 16 vCPUs (AMD EPYC).", "HSE06 single point, unfinished (60 atoms, 6 k-points, spin-polarised, cell with vacuum): 20 h on 16 vCPUs (Intel Xeon).", "Together these used 336 vCPU-hours.", "These runs were for 3 cuts of its faces together."]}}